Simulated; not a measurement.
{"material": "Al0.67Sc0.33N with Mg on 8.33% of the cation sites and Hf on 8.33% of the cation sites, stress-free", "series": ["Wurtzites with 4 Mg on cation sites and 4 Hf on cation sites, in a cell of 48 formula units, stress-free: the host changes", "Al0.67Sc0.33N with 4 Mg on cation sites and 4 X on cation sites, in a cell of 48 formula units, stress-free: the element X changes", "Al0.67Sc0.33N with n Mg on cation sites and n Hf on cation sites, in a cell of 48 formula units, stress-free: the number n changes", "Al0.67Sc0.33N with 4 X on cation sites and 4 Hf on cation sites, in a cell of 48 formula units, stress-free: the element X changes"], "method": "Plane-wave PAW DFT in our DFT code, with static nuclei, in a neutral periodic cell of 48 formula units, Al24Sc16Hf4Mg4N48. Structures were searched with the learned potential PET-MAD, which also proposed the steps, and relaxed on r²SCAN+rVV10's forces at the k-point (¼, ¼, ¼). Values in r²SCAN, PBEsol and LDA are each relaxed again in that functional, on its own lattice, and HSE06's are single points on the r²SCAN+rVV10 structures. Energies, gaps and charges are taken on four k-points that include Γ, after a search for lower electronic states, which also tries spin in the main method, and in the others if the gap is narrow. A gap is between the last filled and the first empty level there, a defect's included. The smooth cutoff is centred at 570 eV, or 510 eV in HSE06. The cell's size and c/a are free, and it keeps its hexagonal shape. The cations are in one fixed quasi-random arrangement. Coordinations are Hoppe's effective ones, with their weighted bond lengths. The dopants' and vacancies' sites aren't searched again in the reversed state, so it can differ in energy. Uniform reversal is a climbing elastic band on which the columns of atoms along c are held in step. The atoms are otherwise free. A barrier is its top over the starting state. That top wasn't tested for a second unstable direction, so a lower way may lie beside it. The polarisation is half the charge that a reversal moves along c, by Berry phases. Those phases, and the images' and the reversed state's energies, are at (¼, ¼, ¼). The steepest slope is the field along c at which the band's own path would run downhill throughout. Nothing is relaxed in a field, so it only estimates the intrinsic coercive field. Real films switch by nuclei and moving walls, at lower fields. The free path holds no atoms, and its barrier depends on the cell's size. It was searched with PET-MAD, on which its way between the saddles rests. The other methods have only the saddle that is highest in the main one.", "known_errors": ["The checks against measurements give mean differences, for r²SCAN+rVV10 unless another method is named. Our marks were set beforehand. A value's is in brackets, and changes between compositions or stresses have to be within 50% of their size, with 80% going the right way.", "The polarisation, against the remanent one of AlScN, AlBN, AlYN, AlGdN, GaScN and ZnMgO films: 7% off on 15 values (mark 10%); the changes are 37% off; 6 of 6 go the right way. This met our marks.", "The steepest slope of a uniform reversal's energy against its polarisation, in stress-free cells, against alloy films' coercive fields: 4.0 times as large on 9 values (mark 50%). This missed our marks. In clamped AlScN it's 6 times. Films switch by nuclei and moving walls.", "That slope's relative changes, against those of coercive fields: the changes are 39% off; 12 of 14 go the right way. This met our marks.", "Barriers have no measured values. Other dopants weren't checked, nor the effects of vacancies.", "VASP's r²SCAN+rVV10 differs by 1% on 6 barriers (of 228 meV per formula unit on average).", "In undoped crystals, on 24 barriers (of 409 meV per formula unit on average), the differences from the RPA are 3% for r²SCAN+rVV10, 4% for r²SCAN, 8% for PBEsol, 4% for LDA and 2% for HSE06.", "The free path is searched twice, the second time harder, and the lower sound one is kept. ", "Our DFT code warns that the Berry phases' mesh is coarse, but 2×2×4 k-points changed 7 polarisations by 0.2% at most.", "Another quasi-random arrangement of the dopants changed 12 uniform barriers by 4% on average, and 19 meV per formula unit at most."], "doubts": ["Some of these results are doubtful; see the notes after them."], "starting_state": {"r²SCAN+rVV10": {"a_A": 3.354, "c_A": 4.918, "c_over_a": 1.466, "mean_u": 0.4092, "least_and_most_buckling_of_a_column_A": [0.28, 0.59], "volume_per_cation_site_A3": 23.96, "by_element": {"Al": {"coordination": 3.9, "bond_A": 1.909, "bader_charge_e": 2.49}, "Sc": {"coordination": 4.0, "bond_A": 2.088, "bader_charge_e": 1.88}, "Hf": {"coordination": 4.1, "bond_A": 2.059, "bader_charge_e": 2.33}, "Mg": {"coordination": 3.9, "bond_A": 2.081, "bader_charge_e": 1.7}, "N": {"coordination": 3.8, "bond_A": 1.977, "bader_charge_e": -2.21}}}, "gap_eV": {"r²SCAN+rVV10": 2.71, "HSE06": 3.52}}, "uniform_reversal": {"by the layered hexagonal structure": {"motion": "Each buckled layer flattens, and buckles the other way.", "barrier_meV_per_formula_unit": {"r²SCAN+rVV10": 25.9, "r²SCAN": 33.5, "HSE06": 25.5}, "polarisation_uC_per_cm2": {"r²SCAN+rVV10": 86.9, "r²SCAN": 92.3}, "steepest_slope_as_a_field_there_and_back_MV_per_cm": {"r²SCAN+rVV10": [5.3, 3.4], "r²SCAN": [6.3, 4.7]}, "reversed_state's_energy_meV_per_formula_unit": {"r²SCAN+rVV10": 3.5, "r²SCAN": 4.7}, "r²SCAN+rVV10": {"anions'_mean_travel_against_the_cations_A": 0.839, "effective_charge_of_an_anion_over_that_travel_e": -3.1, "images": {"charge_switched_uC_per_cm2": [0.0, 6.1, 13.7, 23.0, 36.0, 53.7, 74.9, 99.9, 115.7, 137.8, 153.9, 165.5, 173.9], "energy_meV_per_formula_unit": [0.0, 2.2, 7.8, 14.9, 22.0, 25.3, 23.1, 20.8, 20.9, 18.0, 11.4, 5.7, 3.5], "largest_force_left_eV_per_A": 0.05}}, "top": {"r²SCAN+rVV10": {"a_A": 3.46, "c_A": 4.461, "c_over_a": 1.289, "mean_u": 0.4645, "least_and_most_buckling_of_a_column_A": [0.11, 0.2], "volume_per_cation_site_A3": 23.13, "by_element": {"Al": {"coordination": 4.1, "bond_A": 1.954, "bader_charge_e": 2.5}, "Sc": {"coordination": 4.6, "bond_A": 2.114, "bader_charge_e": 1.88}, "Hf": {"coordination": 4.6, "bond_A": 2.088, "bader_charge_e": 2.34}, "Mg": {"coordination": 4.3, "bond_A": 2.102, "bader_charge_e": 1.7}, "N": {"coordination": 4.2, "bond_A": 2.021, "bader_charge_e": -2.21}}}, "gap_eV": {"r²SCAN+rVV10": 1.81, "HSE06": 2.57}}}}, "lowest_free_path_found": {"search": "PET-MAD relaxed 10 paths, towards 1 reversed state. The one that was kept, by its r²SCAN+rVV10 top, began as the route by the layered hexagonal structure, taken as a moving front. It has 3 high summits in PET-MAD, of which r²SCAN+rVV10 refined 1.", "barrier_meV_per_formula_unit": {"r²SCAN+rVV10": 17.3, "r²SCAN": 25.7, "HSE06": 16.4}, "r²SCAN+rVV10": {"barrier_eV_per_cell": 0.83, "barrier_over_the_lowest_uniform_one": 0.67, "columns_at_the_top": {"under a fifth of the way": 0, "on their way": 24, "over four fifths of the way": 0}}, "top": {"r²SCAN+rVV10": {"a_A": 3.476, "c_A": 4.401, "c_over_a": 1.266, "mean_u": 0.5021, "least_and_most_buckling_of_a_column_A": [-0.23, 0.2], "volume_per_cation_site_A3": 23.03, "by_element": {"Al": {"coordination": 4.2, "bond_A": 1.962, "bader_charge_e": 2.5}, "Sc": {"coordination": 4.8, "bond_A": 2.124, "bader_charge_e": 1.89}, "Hf": {"coordination": 4.8, "bond_A": 2.099, "bader_charge_e": 2.35}, "Mg": {"coordination": 4.7, "bond_A": 2.134, "bader_charge_e": 1.7}, "N": {"coordination": 4.4, "bond_A": 2.033, "bader_charge_e": -2.22}}}, "gap_eV": {"r²SCAN+rVV10": 1.57, "HSE06": 2.33}}}, "changes": {"from": "AlN with Sc on 33.3% of the cation sites, stress-free", "the barrier to uniform reversal by the layered hexagonal structure, in meV per formula unit": {"r²SCAN+rVV10": -55.9, "r²SCAN": -57.7, "HSE06": -54.8, "methods_agree_on_the_sign": "yes among these, but the wurtzite phase isn't kept in PBEsol and LDA"}, "the barrier on the lowest free path found, in meV per formula unit": {"r²SCAN+rVV10": -42.7, "r²SCAN": -32.4, "HSE06": -40.5, "methods_agree_on_the_sign": "yes among these, but the wurtzite phase isn't kept in PBEsol and LDA"}, "the polarisation that reverses by the layered hexagonal structure, in μC/cm²": {"r²SCAN+rVV10": -23.6, "r²SCAN": -19.0, "methods_agree_on_the_sign": "yes among these, but the wurtzite phase isn't kept in PBEsol and LDA"}}, "r²SCAN+rVV10_structure_at_the_top_by_the_layered_hexagonal_structure": {"cell_A": [[10.38, 0.0, 0.0], [0.0, 11.986, 0.0], [0.0, 0.0, 8.922]], "fractional_positions": {"Al": "0.9971 0.0042 0.9847; 0.1650 0.2423 0.9987; 0.9923 0.1556 0.2268; 0.9957 0.0048 0.4904; 0.9941 0.1602 0.7482; 0.1580 0.9265 0.2366; 0.9942 0.5022 0.4824; 0.9968 0.6767 0.7236; 0.1606 0.9248 0.7390; 0.3411 0.1642 0.2393; 0.5038 0.4072 0.2443; 0.5108 0.2479 0.4897; 0.3426 0.4991 0.9980; 0.5018 0.7511 0.9919; 0.5072 0.9200 0.2448; 0.5018 0.7516 0.4817; 0.5039 0.9177 0.7309; 0.8340 0.2416 0.9973; 0.6667 0.1597 0.2485; 0.8303 0.2405 0.4774; 0.6724 0.1580 0.7281; 0.8340 0.9242 0.2594; 0.6653 0.4966 0.4735; 0.8362 0.9243 0.7164", "Sc": "0.1656 0.4150 0.2299; 0.9951 0.5060 0.9908; 0.1612 0.7581 0.9859; 0.1590 0.7596 0.4821; 0.3337 0.9964 0.9885; 0.5062 0.2491 0.9867; 0.3367 0.9950 0.4808; 0.3349 0.1632 0.7338; 0.5031 0.4129 0.7316; 0.3359 0.6751 0.2322; 0.3391 0.5008 0.4724; 0.3327 0.6746 0.7343; 0.6720 0.9985 0.9798; 0.8302 0.4073 0.2379; 0.8362 0.7642 0.9874; 0.6671 0.6697 0.2381", "Hf": "0.1580 0.2410 0.4715; 0.1643 0.4145 0.7397; 0.8331 0.4047 0.7326; 0.6696 0.6712 0.7312", "Mg": "0.9952 0.6755 0.2482; 0.6673 0.0003 0.4889; 0.6616 0.4983 0.9978; 0.8333 0.7556 0.4827", "N": "0.9948 0.0005 0.2139; 0.1649 0.2342 0.2229; 0.9865 0.1606 0.4571; 0.1527 0.4137 0.4687; 0.0036 0.0070 0.7187; 0.1492 0.2429 0.7146; 0.0004 0.1692 0.9758; 0.1766 0.4088 0.9732; 0.9969 0.5030 0.2209; 0.1665 0.7680 0.2213; 0.9990 0.6567 0.4869; 0.1528 0.9338 0.4630; 0.9977 0.5053 0.7163; 0.1581 0.7649 0.7200; 0.9983 0.6699 0.9477; 0.1539 0.9301 0.9683; 0.3375 0.0035 0.2246; 0.5033 0.2444 0.2263; 0.3441 0.1751 0.4674; 0.5102 0.4071 0.4695; 0.3331 0.9906 0.7197; 0.5141 0.2403 0.7152; 0.3237 0.1719 0.9708; 0.4914 0.4182 0.9693; 0.3452 0.4921 0.2246; 0.5019 0.7647 0.2172; 0.3406 0.6743 0.4696; 0.5029 0.9061 0.4681; 0.3295 0.4993 0.7132; 0.5031 0.7607 0.7124; 0.3425 0.6601 0.9732; 0.4997 0.9048 0.9622; 0.6676 0.0013 0.2225; 0.8313 0.2323 0.2219; 0.6679 0.1742 0.4698; 0.8373 0.4090 0.4737; 0.6643 0.9993 0.7205; 0.8367 0.2323 0.7093; 0.6806 0.1702 0.9616; 0.8333 0.4001 0.9668; 0.6576 0.4900 0.2347; 0.8298 0.7692 0.2214; 0.6537 0.6588 0.4726; 0.8444 0.9269 0.4808; 0.6731 0.4981 0.7028; 0.8367 0.7601 0.7176; 0.6584 0.6705 0.9667; 0.8468 0.9302 0.9494"}}, "notes_on_the_results": {"doubts": ["In PBEsol, the wurtzite phase flattened into the non-polar layered structure. It ended with a mean buckling of 0.1 Å, 16 columns flat, and its atoms 0.12 Å rms sideways from their sites.", "In LDA, the wurtzite phase flattened into the non-polar layered structure. It ended with a mean buckling of 0.08 Å, 16 columns flat, and its atoms 0.12 Å rms sideways from their sites."]}, "run_times": ["one route's r²SCAN+rVV10 relaxations and elastic bands in our DFT code, with starts and steps from PET-MAD (96 atoms): 558 s on 8 vCPUs (AMD EPYC).", "a search for paths with PET-MAD, and its r²SCAN+rVV10 saddles in our DFT code, 2 runs (96 atoms): 2,735 to 5,220 s each on 16 vCPUs (AMD EPYC, Intel Xeon).", "r²SCAN+rVV10 single points in our DFT code, with a search for lower electronic states and Bader charges (96 atoms): 955 s on 8 vCPUs (Intel Xeon).", "the phases, bands and saddle relaxed again in r²SCAN, in our DFT code, with steps from PET-MAD (96 atoms): 1,888 s on 8 vCPUs (Intel Xeon).", "r²SCAN single points in our DFT code, with a search for lower electronic states (96 atoms): 690 s on 8 vCPUs (Intel Xeon).", "the phases, bands and saddle relaxed again in PBEsol, in our DFT code, with steps from PET-MAD (96 atoms): 218 s on 8 vCPUs (Intel Xeon).", "PBEsol single points in our DFT code, with a search for lower electronic states (96 atoms): 87 s on 8 vCPUs (Intel Xeon).", "the phases, bands and saddle relaxed again in LDA, in our DFT code, with steps from PET-MAD (96 atoms): 161 s on 8 vCPUs (Intel Xeon).", "LDA single points in our DFT code, with a search for lower electronic states (96 atoms): 49 s on 8 vCPUs (Intel Xeon).", "HSE06 single points in our DFT code, with a search for lower electronic states (96 atoms): 63 s on one H100.", "r²SCAN+rVV10 single points in our DFT code, with a search for lower electronic states and Berry phases (96 atoms): 624 s on 8 vCPUs (AMD EPYC).", "r²SCAN single points in our DFT code, with a search for lower electronic states and Berry phases (96 atoms): 535 s on 8 vCPUs (AMD EPYC 9755)."]}